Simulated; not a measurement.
{"formula": "La2NiPt4Ga3", "space_group": "P-4m2", "property": "orbital make-up of the electronic states", "method": {"name": "r²SCAN, with Löwdin's projections of the states", "program": "our DFT code", "known_error": "In our tests on 61 crystals, our DFT code and VASP agreed within 0.05 eV on a centre and 1 point on a share nine times in ten, but another choice of orbitals often changes a share by 10 to 60% of itself, and typically moves a centre by 0.1 eV, or by 0.3 for an early metal's d and 0.7 for a metal's p."}, "notes": ["Our DFT code projects the states on free atoms' orbitals, made orthogonal by Löwdin's method, and our own script averages over energy, so counts and shares are approximate.", "A shell's centre is the mean energy of the middle 80% of its filled states, over all its element's atoms, and its marks are the means around their 10% and 90% points. Its count includes its share of the bonds, so a formally empty shell has one too.", "Energies are from the Fermi level, and states are counted down to −12 eV, or −17 for La 5d, Ga 4s and Ga 4p. A shell may have gaps between its marks, so its centre is a mean and needn't be a level. Weight in a distant band can pull a mark far out, and the centre too.", "Densities of states are of both spins, and are converged to about 5%, except beside narrow peaks and in dips. Those at the Fermi level are averaged over about 0.1 eV, so beside a steep edge they take in its tail.", "The rest of the states lies in shells that aren't named, such as most elements' outer s, or in no orbital, as between the atoms. Most metals' empty p shells aren't projected on, so their neighbours' counts and shares take in part of that weight.", "The d shell of La is wide enough to take in part of the neighbours' states, so its weight in the filled states and at the Fermi level can be too high.", "The f shell of La is empty in the free atom, so its count is mixed in from other states, and its weight in the filled states and at the Fermi level depends much on the projection.", "These states are calculated without spin–orbit coupling, which would split Pt 5d."], "values": {"filled_shells": {"La 5d": {"electrons_per_atom": 2.1, "centre_eV": -2.91, "lower_mark_eV": -6.9, "upper_mark_eV": -0.4}, "La 4f": {"electrons_per_atom": 0.2, "centre_eV": -2.16, "lower_mark_eV": -4.7, "upper_mark_eV": -0.2}, "Ni 3d": {"electrons_per_atom": 8.9, "centre_eV": -1.24, "lower_mark_eV": -3.4, "upper_mark_eV": -0.4}, "Pt 5d": {"electrons_per_atom": 8.9, "centre_eV": -3.73, "lower_mark_eV": -5.3, "upper_mark_eV": -2.1}, "Ga 4s": {"electrons_per_atom": 1.2, "centre_eV": -6.97, "lower_mark_eV": -8.8, "upper_mark_eV": -1.6}, "Ga 4p": {"electrons_per_atom": 2.2, "centre_eV": -3.43, "lower_mark_eV": -6.0, "upper_mark_eV": -0.6}}, "states_at_the_fermi_level_per_eV_per_atom": 0.51, "mean_states_per_eV_per_atom_in_ranges_from_the_fermi_level": {"−1.5 to 0 eV": 0.86, "−0.3 to 0 eV": 0.59, "0 to 0.3 eV": 0.52, "0 to 1.5 eV": 0.58}, "shares_at_the_fermi_level_percent": {"Ga 4p": 23, "La 5d": 22, "Ni 3d": 19, "Pt 5d": 19, "Ga 4s": 4, "La 4f": 3, "the rest": 10}, "states_at_the_fermi_level_per_eV_per_atom_of_its_element": {"La 5d": 0.56, "La 4f": 0.089, "Ni 3d": 0.97, "Pt 5d": 0.24, "Ga 4s": 0.075, "Ga 4p": 0.39}}, "structure": {"cell": {"a": 4.175, "c": 10.853}, "sites": [["La", "2g", 0, 0.5, 0.2391], ["Ni", "1a", 0, 0, 0], ["Pt", "1c", 0.5, 0.5, 0.5], ["Pt", "1d", 0, 0, 0.5], ["Pt", "2g", 0, 0.5, 0.864], ["Ga", "1b", 0.5, 0.5, 0], ["Ga", "2g", 0, 0.5, 0.632]], "relaxed_in": "r²SCAN", "starting_structure": "a calculated one from the Alexandria database"}, "ground_state": {"method": "r²SCAN", "program": "our DFT code", "energy_above_hull_meV_per_atom": 36, "magnetic_order": "none"}, "notes_on_the_results": {"notes": ["Within 1.5 eV of the Fermi level the density of states, per eV and atom and averaged over about 0.1 eV, is highest (1.50) at −1.00 eV. It stays above half of that from −1.28 to −0.58 eV. Within 1.5 eV of the Fermi level it is lowest (0.48) at +1.10 eV."]}, "run_times": {"this_property": ["Our DFT code, r²SCAN single point with density of states (10 atoms, 324 k-points, 1,536-point k-mesh for the density of states): 41 s on 16 vCPUs (AMD EPYC)."]}}